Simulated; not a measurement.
{"material": "amorphous Al₀.₉Ba₀.₁O₁.₄₅ on GaSb", "family": "amorphous insulators on silicon, germanium and other cubic channels", "design": {"channel": "GaSb", "host": "Al", "guest": "Ba", "share": 0.1, "nitrogen": 0}, "what": "one periodic stack of amorphous Al₀.₉Ba₀.₁O₁.₄₅ and GaSb(001), with two interfaces", "formula": "Al66Ba7Ga48O118Sb40", "method": "A stack is periodic, with two abrupt interfaces on GaSb(001), and has no native oxide, interlayer, hydrogen or fixed charge. Both of the channel's faces end in Ga. The insulator has just enough extra anions to take the electrons of the faces' cut bonds. The insulator was melted and quenched between the faces by the learned potential PET-MAD, with every mass set to 25 u, under restraints that keep the channel whole, its back bonds free of anions, the anions apart and the film unpolarised. Then r²SCAN relaxed it for up to about eight steps at one k-point, with the channel's inner planes held, and lined up the two sides by the potentials at their atoms. The insulator's edges are medians over 6 cells of the glass alone, which PET-MAD quenched and r²SCAN relaxed. They are from PBE0 with 1/ε∞ of exact exchange, in one snapshot of PET-MAD's zero-point and 300 K vibrations. The channel's edges are HSE06's at r²SCAN's lattice, with the valence edge raised as spin–orbit coupling raises r²SCAN's. The code is our DFT code, but for the channel's lattice and spin–orbit shift and the glass's ε∞, which are VASP's.", "check_against_measurements": {"summary": "This method failed its check, against internal photoemission from one group on 12 channels and photoemission from seven groups on silicon. Between channels, a change in the insulator's conduction edge over the channel's valence edge was 0.68 eV off (root mean square), where 0.5 was allowed and predicting no change gives 0.70. A change of insulator was 0.69 eV off for electrons, against 0.64, and 0.87 for holes, against 0.92. Without silica, both were about twice as far off as predicting no change. Against internal photoemission, the conduction edges of insulators other than silica lay 0.5 eV too low on silicon, on average, and 0.5 eV too high on germanium. Barriers for holes were 0.7 eV too high on average, and Al₂O₃'s and HfO₂'s on silicon 0.9 to 2.3 eV too high. Nine of the alloy channels weren't compared, SiGe among them. The channel's gap, which the barrier for electrons subtracts, is unchecked, as are the density, the permittivity and the bonds.", "properties": {}}, "caveats": ["The potential feels no long-range field, and it sets where the ions near the interface end up, and so the interface's dipole. Melting eight pairs again in r²SCAN moved their mean barriers by up to 0.7 eV, and the standard errors leave that out.", "A stack has a gap if r²SCAN gives it over 0.3 eV at its one k-point. The others are averaged in, and the mean is unsound if they are the majority.", "By our own rule, a cell is partly crystallised if its cations' strongest Bragg peak is over half a perfect crystal's. Glassy ones have 0.15 to 0.4 of it, and some lie between.", "The hybrid's gaps of these glasses can miss those of real films by about 2 eV either way. Silica's is 9.9 eV against a measured 8.9 (Afanas'ev and Stesmans, 2000)."], "against_photoemission": "This very pair wasn't compared. In the check's Al₂O₃ on GaSb, the insulator's conduction edge over the channel's valence edge is within 0.1 eV of one group's measured value, and the barrier for holes is 1.14 eV above what follows from that group's gap of the insulator. This design may miss by another amount.", "this_stack": {"electron_barrier_ev": 2.282, "hole_barrier_ev": 4.383, "r2scan_gap_at_one_k_point_ev": 1.187}, "mean_of_all_stacks": {"electron_barrier_ev": 2.373, "hole_barrier_ev": 4.291, "percent_with_a_gap": 90.0}, "partly_crystallised": false, "strongest_bragg_peak_of_the_cations": 0.13, "mean_atom_of_the_channel_faces": {"bonds_to_insulator_anions": 2.062, "bonds_to_insulator_cations": 0.438, "bonds_along_the_face": 0.0, "share_with_under_four_bonds": 0.0}, "largest_force_left_ev_angstrom": 0.082, "quench_ps": 13.8, "structure_from_learned_potential": {"lattice_angstrom": [[12.272, 0.0, 0.0], [0.0, 12.272, 0.0], [0.0, 0.0, 33.325]], "sites_fractional": [["Ga", 0.989, 0.9996, 0.4548], ["Ga", 0.2559, 0.262, 0.4554], ["Ga", 0.9812, 0.4994, 0.4576], ["Ga", 0.2573, 0.7745, 0.4467], ["Ga", 0.4825, 0.9483, 0.4666], ["Ga", 0.7864, 0.3096, 0.4705], ["Ga", 0.5324, 0.5354, 0.4574], ["Ga", 0.8024, 0.8019, 0.4666], ["Sb", 0.1187, 0.3802, 0.4145], ["Sb", 0.3844, 0.117, 0.4186], ["Sb", 0.1184, 0.8887, 0.4064], ["Sb", 0.3764, 0.6244, 0.4131], ["Sb", 0.6328, 0.38, 0.4176], ["Sb", 0.8698, 0.1463, 0.4186], ["Sb", 0.6373, 0.8737, 0.4186], ["Sb", 0.874, 0.6427, 0.4148], ["Ga", 0.9997, 0.2506, 0.3684], ["Ga", 0.2588, 0.0094, 0.3673], ["Ga", 0.0001, 0.75, 0.366], ["Ga", 0.2495, 0.5005, 0.3683], ["Ga", 0.5033, 0.2492, 0.3714], ["Ga", 0.7507, 0.009, 0.371], ["Ga", 0.5047, 0.7513, 0.3692], ["Ga", 0.7515, 0.5053, 0.3696], ["Sb", 0.125, 0.125, 0.3222], ["Sb", 0.375, 0.375, 0.3222], ["Sb", 0.125, 0.625, 0.3222], ["Sb", 0.375, 0.875, 0.3222], ["Sb", 0.625, 0.125, 0.3222], ["Sb", 0.875, 0.375, 0.3222], ["Sb", 0.625, 0.625, 0.3222], ["Sb", 0.875, 0.875, 0.3222], ["Ga", 0.0, 0.0, 0.2762], ["Ga", 0.25, 0.25, 0.2762], ["Ga", 0.0, 0.5, 0.2762], ["Ga", 0.25, 0.75, 0.2762], ["Ga", 0.5, 0.0, 0.2762], ["Ga", 0.75, 0.25, 0.2762], ["Ga", 0.5, 0.5, 0.2762], ["Ga", 0.75, 0.75, 0.2762], ["Sb", 0.125, 0.375, 0.2302], ["Sb", 0.375, 0.125, 0.2302], ["Sb", 0.125, 0.875, 0.2302], ["Sb", 0.375, 0.625, 0.2302], ["Sb", 0.625, 0.375, 0.2302], ["Sb", 0.875, 0.125, 0.2302], ["Sb", 0.625, 0.875, 0.2302], ["Sb", 0.875, 0.625, 0.2302], ["Ga", 0.0, 0.25, 0.1841], ["Ga", 0.25, 0.0, 0.1841], ["Ga", 0.0, 0.75, 0.1841], ["Ga", 0.25, 0.5, 0.1841], ["Ga", 0.5, 0.25, 0.1841], ["Ga", 0.75, 0.0, 0.1841], ["Ga", 0.5, 0.75, 0.1841], ["Ga", 0.75, 0.5, 0.1841], ["Sb", 0.125, 0.125, 0.1381], ["Sb", 0.375, 0.375, 0.1381], ["Sb", 0.125, 0.625, 0.1381], ["Sb", 0.375, 0.875, 0.1381], ["Sb", 0.625, 0.125, 0.1381], ["Sb", 0.875, 0.375, 0.1381], ["Sb", 0.625, 0.625, 0.1381], ["Sb", 0.875, 0.875, 0.1381], ["Ga", 0.9894, 0.0116, 0.0923], ["Ga", 0.2496, 0.2523, 0.0901], ["Ga", 0.9957, 0.5019, 0.0924], ["Ga", 0.2585, 0.7421, 0.092], ["Ga", 0.4924, 0.0059, 0.0921], ["Ga", 0.7508, 0.2513, 0.0911], ["Ga", 0.4895, 0.5064, 0.0897], ["Ga", 0.7531, 0.7511, 0.0919], ["Sb", 0.1226, 0.3854, 0.0464], ["Sb", 0.3616, 0.1169, 0.0428], ["Sb", 0.1213, 0.8759, 0.0559], ["Sb", 0.3681, 0.6246, 0.0398], ["Sb", 0.6219, 0.3776, 0.047], ["Sb", 0.8651, 0.1267, 0.0396], ["Sb", 0.6254, 0.8815, 0.0497], ["Sb", 0.8781, 0.6288, 0.0445], ["Ga", 0.9826, 0.2772, 0.0028], ["Ga", 0.2614, 0.9444, 0.0042], ["Ga", 0.0292, 0.7498, 0.0048], ["Ga", 0.2296, 0.5, 0.9891], ["Ga", 0.5156, 0.224, 0.0061], ["Ga", 0.711, 0.0164, 0.9967], ["Ga", 0.5086, 0.7595, 0.0018], ["Ga", 0.7113, 0.5406, 0.0045], ["O", 0.5287, 0.9358, 0.5211], ["O", 0.1427, 0.6695, 0.5676], ["O", 0.7423, 0.519, 0.9454], ["Al", 0.3963, 0.1692, 0.7325], ["O", 0.1829, 0.4266, 0.6072], ["Al", 0.9529, 0.8667, 0.8401], ["Al", 0.3677, 0.9251, 0.7103], ["O", 0.1037, 0.9734, 0.6675], ["O", 0.0515, 0.036, 0.5044], ["O", 0.1287, 0.3315, 0.77], ["O", 0.6133, 0.6435, 0.9845], ["Al", 0.1422, 0.6308, 0.5158], ["Al", 0.3553, 0.7106, 0.8633], ["O", 0.1895, 0.1489, 0.8177], ["O", 0.9397, 0.0473, 0.9352], ["O", 0.8395, 0.2255, 0.5937], ["Al", 0.2349, 0.466, 0.8798], ["O", 0.0597, 0.6707, 0.7176], ["O", 0.3531, 0.3646, 0.5555], ["Al", 0.1897, 0.7723, 0.9364], ["O", 0.9785, 0.1885, 0.8708], ["O", 0.2535, 0.8351, 0.6958], ["Al", 0.0944, 0.4436, 0.812], ["Al", 0.4895, 0.8365, 0.5635], ["Al", 0.9629, 0.9521, 0.5373], ["O", 0.7648, 0.2849, 0.846], ["Al", 0.1136, 0.6782, 0.8539], ["Al", 0.8727, 0.0318, 0.7705], ["O", 0.6573, 0.0956, 0.5735], ["O", 0.2234, 0.9098, 0.9512], ["Al", 0.9579, 0.9973, 0.675], ["O", 0.073, 0.2164, 0.5709], ["O", 0.5912, 0.1673, 0.8859], ["O", 0.5023, 0.284, 0.9538], ["Al", 0.8336, 0.7518, 0.5641], ["Al", 0.534, 0.0595, 0.5516], ["O", 0.7572, 0.4276, 0.6214], ["Al", 0.0359, 0.1365, 0.9185], ["Al", 0.2496, 0.7739, 0.7444], ["O", 0.0873, 0.5572, 0.7788], ["Al", 0.8703, 0.3607, 0.6085], ["O", 0.9535, 0.4159, 0.5691], ["O", 0.3487, 0.8779, 0.4746], ["Al", 0.6636, 0.6446, 0.5167], ["Al", 0.7729, 0.1546, 0.5535], ["Ba", 0.5983, 0.3814, 0.5631], ["O", 0.4002, 0.2866, 0.7051], ["O", 0.3499, 0.2028, 0.7815], ["O", 0.2396, 0.9868, 0.5443], ["Al", 0.964, 0.1291, 0.5948], ["O", 0.5147, 0.7842, 0.6152], ["O", 0.6078, 0.3521, 0.6757], ["O", 0.0478, 0.2492, 0.9504], ["Al", 0.6168, 0.2754, 0.8463], ["O", 0.4898, 0.1784, 0.6354], ["O", 0.237, 0.5402, 0.4983], ["O", 0.1343, 0.2024, 0.6864], ["Al", 0.7809, 0.817, 0.6556], ["O", 0.0951, 0.7409, 0.8996], ["O", 0.967, 0.3625, 0.8127], ["O", 0.925, 0.0019, 0.7242], ["O", 0.8796, 0.0587, 0.556], ["O", 0.1844, 0.7647, 0.4978], ["Al", 0.1576, 0.5657, 0.7325], ["Al", 0.3332, 0.097, 0.8198], ["O", 0.1303, 0.8065, 0.7717], ["O", 0.4859, 0.0293, 0.8191], ["O", 0.6096, 0.9457, 0.8812], ["O", 0.9261, 0.4044, 0.9732], ["O", 0.8593, 0.9265, 0.8076], ["O", 0.902, 0.9059, 0.4869], ["O", 0.1492, 0.0866, 0.8924], ["Al", 0.7807, 0.6375, 0.7276], ["Al", 0.4576, 0.4771, 0.8792], ["O", 0.4195, 0.41, 0.6333], ["Al", 0.0701, 0.3497, 0.5918], ["Al", 0.8917, 0.9167, 0.9368], ["O", 0.9543, 0.829, 0.5653], ["O", 0.8769, 0.6598, 0.7644], ["O", 0.6061, 0.5812, 0.6393], ["Al", 0.0008, 0.2635, 0.7707], ["O", 0.7421, 0.5362, 0.5364], ["Al", 0.2903, 0.0961, 0.9079], ["O", 0.2936, 0.1903, 0.9455], ["Al", 0.2794, 0.6892, 0.5887], ["O", 0.6167, 0.1236, 0.9775], ["O", 0.7658, 0.7528, 0.5178], ["O", 0.744, 0.5102, 0.708], ["O", 0.2613, 0.6263, 0.637], ["O", 0.546, 0.3927, 0.8539], ["O", 0.7371, 0.0801, 0.7684], ["O", 0.2694, 0.0656, 0.6279], ["O", 0.3519, 0.3956, 0.9016], ["Al", 0.2329, 0.275, 0.799], ["O", 0.5161, 0.0924, 0.7346], ["O", 0.4672, 0.1713, 0.533], ["Al", 0.3596, 0.2541, 0.5229], ["Al", 0.1576, 0.5276, 0.6459], ["Al", 0.4756, 0.3032, 0.6623], ["O", 0.402, 0.9926, 0.9128], ["O", 0.9714, 0.1333, 0.7942], ["Al", 0.6334, 0.6223, 0.9318], ["Al", 0.8909, 0.5173, 0.5365], ["O", 0.9494, 0.1267, 0.6496], ["Ba", 0.4151, 0.5609, 0.6915], ["Al", 0.437, 0.8931, 0.8031], ["O", 0.2302, 0.7491, 0.8375], ["Al", 0.6175, 0.2159, 0.9352], ["O", 0.6571, 0.8592, 0.6808], ["O", 0.0704, 0.9508, 0.8351], ["Al", 0.1554, 0.8391, 0.6582], ["Al", 0.8139, 0.3951, 0.938], ["O", 0.5288, 0.817, 0.9466], ["Al", 0.3903, 0.87, 0.94], ["O", 0.355, 0.7868, 0.555], ["Al", 0.2764, 0.8624, 0.5206], ["O", 0.0317, 0.7775, 0.6429], ["Al", 0.5921, 0.0761, 0.7789], ["O", 0.6282, 0.6461, 0.4667], ["Al", 0.4151, 0.0602, 0.6287], ["O", 0.5782, 0.7079, 0.5535], ["Al", 0.4981, 0.0489, 0.8753], ["Al", 0.0233, 0.6965, 0.5955], ["O", 0.8414, 0.7071, 0.683], ["Ba", 0.695, 0.1054, 0.6549], ["O", 0.3045, 0.0603, 0.7124], ["Al", 0.6461, 0.8598, 0.9212], ["Al", 0.3534, 0.4826, 0.5189], ["O", 0.1519, 0.4612, 0.9299], ["O", 0.8519, 0.9347, 0.6484], ["O", 0.6642, 0.7017, 0.7462], ["Al", 0.0137, 0.69, 0.7723], ["Al", 0.0324, 0.3864, 0.9347], ["O", 0.2309, 0.1945, 0.5098], ["O", 0.9081, 0.6322, 0.5727], ["Al", 0.1994, 0.085, 0.6768], ["Al", 0.1996, 0.972, 0.5953], ["Al", 0.36, 0.314, 0.945], ["O", 0.3551, 0.8657, 0.7592], ["Ba", 0.9134, 0.656, 0.9173], ["O", 0.5954, 0.21, 0.801], ["Al", 0.6818, 0.4724, 0.6623], ["Al", 0.1834, 0.8749, 0.8159], ["O", 0.9897, 0.3358, 0.6379], ["O", 0.4939, 0.5047, 0.5094], ["O", 0.8864, 0.8676, 0.8865], ["O", 0.2139, 0.3781, 0.8357], ["Al", 0.9801, 0.6733, 0.6748], ["O", 0.4476, 0.9655, 0.6668], ["O", 0.1087, 0.5361, 0.8567], ["O", 0.7384, 0.2465, 0.5165], ["O", 0.9317, 0.2714, 0.7245], ["O", 0.7474, 0.9371, 0.9494], ["O", 0.2775, 0.6371, 0.7425], ["O", 0.743, 0.7618, 0.607], ["O", 0.3729, 0.1415, 0.8671], ["O", 0.9432, 0.8136, 0.9663], ["O", 0.9986, 0.7315, 0.8266], ["Al", 0.6165, 0.6842, 0.6045], ["O", 0.8808, 0.4195, 0.4878], ["Al", 0.3259, 0.4458, 0.5975], ["O", 0.5314, 0.5776, 0.9026], ["O", 0.2987, 0.9564, 0.821], ["O", 0.705, 0.731, 0.9084], ["Al", 0.1398, 0.1084, 0.5366], ["Ba", 0.68, 0.7666, 0.8246], ["O", 0.3404, 0.5659, 0.8631], ["O", 0.1434, 0.6852, 0.9761], ["Al", 0.0723, 0.0997, 0.8398], ["O", 0.3458, 0.5658, 0.5689], ["O", 0.01, 0.5757, 0.5056], ["O", 0.5727, 0.8972, 0.7733], ["O", 0.4733, 0.7888, 0.704], ["O", 0.4556, 0.7806, 0.8356], ["Al", 0.5228, 0.8481, 0.6603], ["Ba", 0.7827, 0.0696, 0.8662], ["O", 0.742, 0.2784, 0.9343], ["O", 0.2233, 0.8396, 0.6119], ["Ba", 0.7165, 0.3164, 0.7515], ["Al", 0.5956, 0.8149, 0.7313], ["Al", 0.9007, 0.3101, 0.8557], ["O", 0.0674, 0.0204, 0.5813], ["O", 0.9208, 0.3994, 0.8984], ["O", 0.3591, 0.3469, 0.4813], ["O", 0.4646, 0.9807, 0.5884], ["O", 0.0263, 0.5816, 0.6373], ["O", 0.1811, 0.4802, 0.6935], ["O", 0.3873, 0.8662, 0.9942], ["Al", 0.0031, 0.2428, 0.6793], ["O", 0.3339, 0.3987, 0.9854], ["O", 0.325, 0.7581, 0.9136]]}, "structure_after_r2scan": {"lattice_angstrom": [[12.272, 0.0, 0.0], [0.0, 12.272, 0.0], [0.0, 0.0, 33.325]], "sites_fractional": [["Ga", 0.9873, 0.9862, 0.4542], ["Ga", 0.2526, 0.2497, 0.4542], ["Ga", 0.9783, 0.4864, 0.4563], ["Ga", 0.2526, 0.7635, 0.4456], ["Ga", 0.4768, 0.9374, 0.4659], ["Ga", 0.7864, 0.2931, 0.4689], ["Ga", 0.5284, 0.5242, 0.4557], ["Ga", 0.7989, 0.7884, 0.4654], ["Sb", 0.1189, 0.373, 0.4141], ["Sb", 0.384, 0.1087, 0.4183], ["Sb", 0.118, 0.8813, 0.4055], ["Sb", 0.3753, 0.6185, 0.4122], ["Sb", 0.6331, 0.3712, 0.4171], ["Sb", 0.8723, 0.1373, 0.4183], ["Sb", 0.6353, 0.867, 0.419], ["Sb", 0.8736, 0.6335, 0.4146], ["Ga", 0.998, 0.2472, 0.3677], ["Ga", 0.2565, 0.0065, 0.3667], ["Ga", 0.9962, 0.7453, 0.3655], ["Ga", 0.2472, 0.4972, 0.3676], ["Ga", 0.5014, 0.2459, 0.3711], ["Ga", 0.747, 0.0044, 0.371], ["Ga", 0.5029, 0.7488, 0.369], ["Ga", 0.7479, 0.5008, 0.3693], ["Sb", 0.125, 0.125, 0.3222], ["Sb", 0.375, 0.375, 0.3222], ["Sb", 0.125, 0.625, 0.3222], ["Sb", 0.375, 0.875, 0.3222], ["Sb", 0.625, 0.125, 0.3222], ["Sb", 0.875, 0.375, 0.3222], ["Sb", 0.625, 0.625, 0.3222], ["Sb", 0.875, 0.875, 0.3222], ["Ga", 0.0, 0.0, 0.2762], ["Ga", 0.25, 0.25, 0.2762], ["Ga", 0.0, 0.5, 0.2762], ["Ga", 0.25, 0.75, 0.2762], ["Ga", 0.5, 0.0, 0.2762], ["Ga", 0.75, 0.25, 0.2762], ["Ga", 0.5, 0.5, 0.2762], ["Ga", 0.75, 0.75, 0.2762], ["Sb", 0.125, 0.375, 0.2302], ["Sb", 0.375, 0.125, 0.2302], ["Sb", 0.125, 0.875, 0.2302], ["Sb", 0.375, 0.625, 0.2302], ["Sb", 0.625, 0.375, 0.2302], ["Sb", 0.875, 0.125, 0.2302], ["Sb", 0.625, 0.875, 0.2302], ["Sb", 0.875, 0.625, 0.2302], ["Ga", 0.0, 0.25, 0.1841], ["Ga", 0.25, 0.0, 0.1841], ["Ga", 0.0, 0.75, 0.1841], ["Ga", 0.25, 0.5, 0.1841], ["Ga", 0.5, 0.25, 0.1841], ["Ga", 0.75, 0.0, 0.1841], ["Ga", 0.5, 0.75, 0.1841], ["Ga", 0.75, 0.5, 0.1841], ["Sb", 0.125, 0.125, 0.1381], ["Sb", 0.375, 0.375, 0.1381], ["Sb", 0.125, 0.625, 0.1381], ["Sb", 0.375, 0.875, 0.1381], ["Sb", 0.625, 0.125, 0.1381], ["Sb", 0.875, 0.375, 0.1381], ["Sb", 0.625, 0.625, 0.1381], ["Sb", 0.875, 0.875, 0.1381], ["Ga", 0.9916, 0.0077, 0.0915], ["Ga", 0.2507, 0.2494, 0.09], ["Ga", 0.9992, 0.4959, 0.093], ["Ga", 0.2571, 0.7437, 0.094], ["Ga", 0.4943, 0.0031, 0.0916], ["Ga", 0.7527, 0.2487, 0.0908], ["Ga", 0.4979, 0.4984, 0.0916], ["Ga", 0.7566, 0.7486, 0.0916], ["Sb", 0.1263, 0.3823, 0.046], ["Sb", 0.3575, 0.1073, 0.0421], ["Sb", 0.1164, 0.864, 0.0537], ["Sb", 0.3817, 0.6284, 0.0458], ["Sb", 0.6201, 0.3679, 0.0455], ["Sb", 0.8659, 0.1221, 0.0388], ["Sb", 0.6294, 0.8787, 0.0491], ["Sb", 0.8767, 0.6167, 0.0448], ["Ga", 0.9869, 0.27, 0.0026], ["Ga", 0.2617, 0.9284, 0.004], ["Ga", 0.0311, 0.7242, 0.0041], ["Ga", 0.2442, 0.5199, 0.0001], ["Ga", 0.5121, 0.212, 0.0056], ["Ga", 0.7143, 0.0092, 0.9946], ["Ga", 0.5155, 0.7556, 0.0016], ["Ga", 0.712, 0.5291, 0.0039], ["O", 0.5227, 0.9187, 0.5204], ["O", 0.14, 0.6529, 0.5663], ["O", 0.7416, 0.5062, 0.9454], ["Al", 0.3956, 0.145, 0.7301], ["O", 0.1782, 0.4082, 0.6044], ["Al", 0.954, 0.8465, 0.8393], ["Al", 0.361, 0.897, 0.709], ["O", 0.0973, 0.9546, 0.6689], ["O", 0.0514, 0.0174, 0.5039], ["O", 0.1236, 0.3076, 0.7663], ["O", 0.6136, 0.633, 0.9848], ["Al", 0.1396, 0.6155, 0.5143], ["Al", 0.3568, 0.6923, 0.863], ["O", 0.1877, 0.1306, 0.8164], ["O", 0.9458, 0.022, 0.9362], ["O", 0.8379, 0.2052, 0.5919], ["Al", 0.2359, 0.4408, 0.8743], ["O", 0.0537, 0.653, 0.7158], ["O", 0.3526, 0.3481, 0.5544], ["Al", 0.1956, 0.7425, 0.9369], ["O", 0.9775, 0.1671, 0.871], ["O", 0.2452, 0.811, 0.6948], ["Al", 0.0936, 0.4221, 0.8083], ["Al", 0.4864, 0.818, 0.5621], ["Al", 0.9617, 0.9336, 0.5359], ["O", 0.7641, 0.2619, 0.8446], ["Al", 0.1168, 0.6568, 0.8531], ["Al", 0.8677, 0.0128, 0.7716], ["O", 0.6554, 0.0771, 0.5715], ["O", 0.224, 0.88, 0.9522], ["Al", 0.9513, 0.9807, 0.6749], ["O", 0.0697, 0.1981, 0.5696], ["O", 0.5872, 0.1551, 0.885], ["O", 0.4957, 0.2763, 0.9545], ["Al", 0.8308, 0.7348, 0.5627], ["Al", 0.5298, 0.0417, 0.551], ["O", 0.7475, 0.3982, 0.6203], ["Al", 0.0368, 0.1152, 0.9189], ["Al", 0.2417, 0.7484, 0.7431], ["O", 0.0742, 0.5322, 0.7745], ["Al", 0.8655, 0.3405, 0.6069], ["O", 0.9475, 0.3974, 0.5677], ["O", 0.3441, 0.8659, 0.4739], ["Al", 0.6615, 0.6293, 0.5148], ["Al", 0.7716, 0.1352, 0.5514], ["Ba", 0.5956, 0.362, 0.5584], ["O", 0.39, 0.2607, 0.7021], ["O", 0.3481, 0.1793, 0.7788], ["O", 0.2394, 0.9717, 0.5441], ["Al", 0.9619, 0.1095, 0.5935], ["O", 0.51, 0.7643, 0.6135], ["O", 0.5965, 0.341, 0.6772], ["O", 0.0426, 0.2279, 0.9508], ["Al", 0.6169, 0.2638, 0.8458], ["O", 0.4884, 0.1591, 0.6346], ["O", 0.2342, 0.5247, 0.4966], ["O", 0.1292, 0.181, 0.6865], ["Al", 0.7761, 0.7976, 0.6547], ["O", 0.1005, 0.7025, 0.9017], ["O", 0.9668, 0.3388, 0.8115], ["O", 0.9115, 0.99, 0.7236], ["O", 0.8778, 0.0389, 0.5548], ["O", 0.1809, 0.7504, 0.4968], ["Al", 0.1475, 0.5426, 0.7294], ["Al", 0.3316, 0.0787, 0.8182], ["O", 0.1258, 0.7835, 0.7719], ["O", 0.4888, 0.0113, 0.8173], ["O", 0.6073, 0.933, 0.8814], ["O", 0.9286, 0.3906, 0.9706], ["O", 0.8599, 0.9039, 0.807], ["O", 0.9003, 0.8909, 0.4857], ["O", 0.1515, 0.0703, 0.8922], ["Al", 0.7786, 0.6163, 0.7258], ["Al", 0.4589, 0.4637, 0.8781], ["O", 0.4129, 0.3915, 0.6323], ["Al", 0.0648, 0.3317, 0.5898], ["Al", 0.8952, 0.8925, 0.9365], ["O", 0.9525, 0.8109, 0.564], ["O", 0.8697, 0.6452, 0.7641], ["O", 0.6056, 0.5645, 0.6381], ["Al", 0.9966, 0.2405, 0.7691], ["O", 0.739, 0.5202, 0.5346], ["Al", 0.2918, 0.0885, 0.9073], ["O", 0.2931, 0.1833, 0.945], ["Al", 0.2767, 0.6704, 0.5871], ["O", 0.6117, 0.1111, 0.9763], ["O", 0.7637, 0.7374, 0.5165], ["O", 0.7495, 0.4884, 0.705], ["O", 0.259, 0.6032, 0.6347], ["O", 0.5573, 0.3876, 0.8537], ["O", 0.7326, 0.0618, 0.7764], ["O", 0.2662, 0.0466, 0.6283], ["O", 0.3568, 0.3747, 0.8966], ["Al", 0.2305, 0.2531, 0.7942], ["O", 0.5219, 0.0796, 0.7337], ["O", 0.4635, 0.1539, 0.5322], ["Al", 0.3561, 0.2375, 0.5218], ["Al", 0.152, 0.508, 0.6432], ["Al", 0.4695, 0.2845, 0.6609], ["O", 0.3985, 0.98, 0.9131], ["O", 0.9694, 0.1117, 0.794], ["Al", 0.6305, 0.6089, 0.932], ["Al", 0.8878, 0.5006, 0.5348], ["O", 0.9455, 0.1082, 0.6483], ["Ba", 0.4105, 0.5403, 0.6904], ["Al", 0.4361, 0.8719, 0.8009], ["O", 0.2303, 0.7341, 0.8382], ["Al", 0.6091, 0.2062, 0.9346], ["O", 0.6508, 0.8339, 0.6796], ["O", 0.0717, 0.9311, 0.8349], ["Al", 0.1475, 0.8213, 0.6573], ["Al", 0.8118, 0.3802, 0.9376], ["O", 0.5288, 0.8063, 0.9465], ["Al", 0.3873, 0.8554, 0.9398], ["O", 0.3509, 0.77, 0.5542], ["Al", 0.2734, 0.8473, 0.5198], ["O", 0.0251, 0.7604, 0.6412], ["Al", 0.5886, 0.0741, 0.7801], ["O", 0.6259, 0.6334, 0.465], ["Al", 0.4122, 0.0411, 0.6288], ["O", 0.5764, 0.6919, 0.5518], ["Al", 0.4961, 0.0332, 0.8744], ["Al", 0.0196, 0.6801, 0.5935], ["O", 0.8376, 0.689, 0.6819], ["Ba", 0.6932, 0.0862, 0.6517], ["O", 0.302, 0.035, 0.7121], ["Al", 0.6459, 0.8452, 0.9204], ["Al", 0.3508, 0.4654, 0.5168], ["O", 0.148, 0.4172, 0.9163], ["O", 0.8451, 0.9171, 0.6487], ["O", 0.6562, 0.6708, 0.7431], ["Al", 0.0082, 0.6689, 0.7717], ["Al", 0.0297, 0.3611, 0.9302], ["O", 0.2276, 0.179, 0.5086], ["O", 0.9044, 0.6148, 0.5712], ["Al", 0.1958, 0.0645, 0.6772], ["Al", 0.1976, 0.9546, 0.5947], ["Al", 0.3519, 0.3122, 0.944], ["O", 0.348, 0.8387, 0.7582], ["Ba", 0.9074, 0.6333, 0.9105], ["O", 0.5865, 0.2078, 0.7997], ["Al", 0.6775, 0.4536, 0.6608], ["Al", 0.1846, 0.8561, 0.8146], ["O", 0.9857, 0.317, 0.6363], ["O", 0.4914, 0.49, 0.5076], ["O", 0.8887, 0.8469, 0.8858], ["O", 0.2193, 0.3603, 0.8288], ["Al", 0.9754, 0.6548, 0.6727], ["O", 0.4423, 0.9443, 0.6666], ["O", 0.1122, 0.517, 0.8502], ["O", 0.7372, 0.2292, 0.5149], ["O", 0.9261, 0.2506, 0.7231], ["O", 0.7503, 0.919, 0.9489], ["O", 0.2682, 0.6115, 0.7407], ["O", 0.7405, 0.7439, 0.6057], ["O", 0.3732, 0.124, 0.8651], ["O", 0.9498, 0.7842, 0.9634], ["O", 0.9984, 0.7101, 0.8273], ["Al", 0.6138, 0.6664, 0.6028], ["O", 0.8789, 0.4051, 0.4864], ["Al", 0.3223, 0.4298, 0.5958], ["O", 0.5256, 0.564, 0.9044], ["O", 0.2998, 0.9386, 0.8188], ["O", 0.7021, 0.7157, 0.9073], ["Al", 0.1387, 0.0915, 0.5357], ["Ba", 0.6773, 0.7472, 0.8216], ["O", 0.3418, 0.5484, 0.8604], ["O", 0.1577, 0.6536, 0.979], ["Al", 0.0724, 0.0803, 0.8397], ["O", 0.3427, 0.5486, 0.5668], ["O", 0.0072, 0.5606, 0.5046], ["O", 0.5627, 0.8616, 0.7711], ["O", 0.4644, 0.7644, 0.7011], ["O", 0.4554, 0.7635, 0.8355], ["Al", 0.5171, 0.8273, 0.6586], ["Ba", 0.7804, 0.0496, 0.8662], ["O", 0.7345, 0.2669, 0.9354], ["O", 0.2182, 0.8224, 0.6116], ["Ba", 0.7149, 0.3045, 0.7496], ["Al", 0.5872, 0.7844, 0.729], ["Al", 0.8993, 0.2883, 0.8543], ["O", 0.0658, 0.0023, 0.5809], ["O", 0.9123, 0.3789, 0.8963], ["O", 0.3562, 0.332, 0.4808], ["O", 0.4636, 0.963, 0.5886], ["O", 0.0223, 0.5648, 0.635], ["O", 0.1701, 0.4576, 0.6903], ["O", 0.3904, 0.8561, 0.9946], ["Al", 0.9997, 0.2244, 0.678], ["O", 0.3232, 0.4126, 0.979], ["O", 0.3298, 0.7375, 0.9137]]}, "definitions": "The barrier for holes is the channel's valence edge less the insulator's, and that for electrons is the insulator's conduction edge less the channel's. By our own rule, the glass's valence edge passes over one filled level for every 20 anions, which in oxides usually puts it 0.2 to 0.7 eV under the highest, and with nitrogen can put it further. Its conduction edge passes over up to as many empty levels that are spread over fewer than ten atoms.", "run_times": ["r²SCAN and HSE06 on the channel's crystal in our DFT code (8 atoms): 64 s on 16 vCPUs (AMD EPYC).", "melt, quench and vibrations of the glass with PET-MAD, 6 runs (120 atoms): 1,122 to 2,583 s each on 4 vCPUs (AMD EPYC, Intel Xeon).", "r²SCAN relaxation of the glass in our DFT code, 6 runs (120 atoms): 113 to 193 s each on 16 vCPUs (AMD EPYC, Intel Xeon).", "levels of the glass in our DFT code, once with HSE06 and twice with dielectric-dependent PBE0, 6 runs (120 atoms): 149 to 321 s each on 16 vCPUs (AMD EPYC, Intel Xeon).", "melt and quench of the insulator on the channel with PET-MAD, 10 runs (279 atoms): 726 to 1,341 s each on 16 vCPUs (AMD EPYC, Intel Xeon).", "r²SCAN relaxation of the stack in our DFT code, 10 runs (279 atoms): 305 to 734 s each on 16 vCPUs (AMD EPYC, Intel Xeon)."]}